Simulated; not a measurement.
{"formula": "Mn2Ni9Al", "space_group": "P4/mmm", "property": "magnetic ground state among collinear orders", "method": {"name": "r²SCAN", "program": "dft", "known_error": "On metals of V to Ni other than oxides and halides in our tests, it told rightly whether a magnet has a net moment or is an antiferromagnet in 82 of 96, made strong magnets' net moments 14% too large on average, and gave moments to 13 of 22 that have no magnetic order. Its competing phases and elements may have used any of our builds. Put on one zero, their energies agreed within 0.13 meV per atom in nine of ten, but about one magnetic run in fifty ended in another state."}, "notes": ["The moments are spins alone, and a site's is that within a sphere whose radius is about 0.4 of its atom's shortest bond.", "A label such as Ni1 counts that element's sites, in the structure's order.", "Moments that are too large can reverse the polarisation's sign, as they do in iron.", "In our tests r²SCAN made most magnetic metals' net moments too large, a few by over half. A weak moment can be several times too large, and even a large one may not be real."], "caution": "Some of these results are doubtful; see the notes after them.", "structure": {"cell": {"a": 3.548, "c": 10.573}, "sites": [["Mn", "2g", 0, 0, 0.3324], ["Ni", "1c", 0.5, 0.5, 0], ["Ni", "2e", 0, 0.5, 0.5], ["Ni", "2h", 0.5, 0.5, 0.3319], ["Ni", "4i", 0, 0.5, 0.165], ["Al", "1a", 0, 0, 0]], "relaxed_in": "r²SCAN", "starting_structure": "a calculated one from the Alexandria database"}, "values": {"magnetic_order": "ferromagnetic", "kind_of_order_is_decided_in_this_method": true, "net_moment_μB_per_formula_unit": 11.83, "magnetisation_T": 1.04, "site_moments_μB": {"Mn": 3.52, "Ni1": 0.41, "Ni2": 0.75, "Ni3": 0.72, "Ni4": 0.52, "Al": -0.05}, "spin_polarisation_at_fermi_level_percent": -22, "list_of_orders": [{"order": "parallel spins", "energy_meV_per_magnetic_atom": 0}, {"order": "spins opposed in none of the Mn–Mn pairs at 3.55 Å, none at 5.02 Å and all at 7.03 Å", "energy_meV_per_magnetic_atom": 6.1}, {"order": "spins opposed in 1/5 of the Mn–Mn pairs at 3.55 Å, half at 5.02 Å and none at 7.03 Å", "energy_meV_per_magnetic_atom": 41}, {"order": "spins opposed in 1/5 of the Mn–Mn pairs at 3.55 Å, 3/8 at 5.02 Å and none at 7.03 Å", "energy_meV_per_magnetic_atom": 44}, {"order": "spins opposed in all of the Mn–Mn pairs at 3.55 Å, none at 5.02 Å and none at 7.03 Å", "energy_meV_per_magnetic_atom": 90}]}, "ground_state": {"method": "r²SCAN", "program": "dft", "energy_above_hull_meV_per_atom": 6}, "notes_on_the_results": {"notes": ["By their coarse meshes of k-points, the list's energies can be several meV off.", "The polarisation is averaged over about 0.1 eV, and is negative since it favours the minority spin.", "This is the lowest state found from 14 collinear starts. The list's distances and energies, per magnetic atom, are from rougher runs with fewer k-points, on the structure relaxed from parallel spins. With the two compared states relaxed and with the full k-points, the best other state lies 6.4 meV per magnetic atom higher. The list leaves out further states, from +59 up. The atoms that count as magnetic here are all of the Mn and 8/9 of the Ni."]}}